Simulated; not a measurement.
{"formula": "Fr3VBr6", "space_group": "R-3c", "property": "relaxed structure and formation energy", "method": {"name": "r²SCAN+U+rVV10 (U = 1 eV on V)", "program": "dft", "known_error": "On oxides and halides with a U in our tests, it missed measured formation enthalpies by 0.03 eV per atom and volumes by 2% on average."}, "notes": ["DFT took every step of the relaxation. No distortion of lower symmetry was looked for, except any that an order of spins or orbitals brings, so the crystal may be unstable against one.", "The values with spin–orbit coupling rest on a further run, with no atom moved and the spins started along c. All the others leave it out.", "The hull is built from a list of measured and predicted phases of these elements, in the same method. Most of those were relaxed by a learned potential and then loosely by DFT, which in a few left the potential's cell as it was.", "The energies of the metals with a U, and of O₂, F₂ and Cl₂, each have a shift that is fitted to measured formation enthalpies.", "The formation energy is relative to bcc Fr (a calculated form, as the solid has never been made), V's fitted energy and solid Br₂.", "Our list of phases has no other structure of this formula, so none was compared.", "Nearly all the compounds of Fr from which the hull is built are copies of like elements' compounds, so a missing competing phase is likelier than usual.", "Francium has no stable isotope, so this crystal is radioactive.", "In our tests on five chlorides and bromides, the gap in r²SCAN with a U was up to 1.5 eV too narrow.", "r²SCAN+U+rVV10 can choose the wrong magnetic order, or give one to a crystal that really has none."], "caution": "Some of these results are doubtful; see the notes after them.", "structure": {"cell": {"a": 13.278, "c": 16.667}, "sites": [["Fr", "18e", 0.3501, 0, 0.25], ["V", "6b", 0, 0, 0], ["Br", "36f", 0.01, 0.1622, 0.4098]], "relaxed_in": "r²SCAN+U+rVV10 (U = 1 eV on V)", "before_relaxation": {"source": "a guess, made by putting other elements into another crystal's structure, with its cell estimated from like compounds, by learned potentials and a fit to DFT's volumes", "space_group": "R-3c", "cell": {"a": 13.354, "c": 17.185}, "sites": [["Fr", "18e", 0.3475, 0, 0.25], ["V", "6b", 0, 0, 0], ["Br", "36f", 0.0083, 0.1625, 0.4112]]}}, "values": {"formation_energy_eV_per_atom": -1.621, "energy_above_hull_meV_per_atom": 48, "band_gap_eV": 1.55, "gap_is_direct": false, "least_direct_gap_eV": 1.58, "density_g_per_cm3": 4.7, "volume_Å3_per_atom": 42.42, "magnetic_order": "ferromagnetic", "kind_of_order_is_decided_in_this_method": false, "net_moment_μB_per_formula_unit": 2.0, "formation_energy_with_spin_orbit_eV_per_atom": -1.618, "band_gap_with_spin_orbit_eV": 1.52, "dimensions_of_bonding": 3, "is_polar": false, "nearest_neighbours_Å": {"V–Br": 2.57, "Fr–Br": 3.65}, "neighbours": {"Fr": "8 Br at 3.65 to 3.76 Å", "V": "6 Br at 2.57 Å [VBr₆ octahedron]", "Br": "1 V at 2.57 Å and 4 Fr at 3.65 to 3.76 Å"}, "lowest_mixture_of_other_formulas": [{"formula": "Fr3V2Br9", "space_group": "P6_3/mmc", "share_of_atoms": 0.7, "formation_energy_eV_per_atom": -1.529, "structure_is_by_analogy": true}, {"formula": "FrBr", "space_group": "Pm-3m", "share_of_atoms": 0.3, "formation_energy_eV_per_atom": -1.992, "structure_is_by_analogy": true}], "energy_above_that_mixture_meV_per_atom": 48}, "notes_on_the_results": {"notes": ["The relaxed crystal is itself among the listed phases, one built by analogy with a form of Cs₃VBr₆.", "The magnetic order is undecided, since the lowest states are too close to rank with confidence. The spins lie 8.2 Å or more apart and hardly couple, so they would be paramagnetic at all but the lowest temperatures.", "Occupations of the d shells' natural orbitals, out of 1 for each spin, with U = 1 eV on V: V, majority 1.00 × 2, 0.31 × 2, 0.13 and minority 0.23 × 2, 0.08, 0.06 × 2.", "The electrons with a U may settle in several states, and this is the lowest that a search found in this cell.", "The band gap is indirect, from the zone-boundary point k = (0, 0.5, 1) to Γ. Both edges of the gap belong to the majority spin. The least direct gap within one spin lies at the zone-boundary point k = (0, 0.5, 1). Here k is in the reciprocal axes of the conventional cell."]}, "run_times": {"relaxation_and_ground_state": ["r²SCAN+U+rVV10 single point, 7 runs (spin-polarised): from 14 s (20 atoms, 3×3×3 k-mesh, light settings) to 2.6 min (40 atoms, 8 k-points, light settings) on 16 vCPUs, summing to 8.5 min.", "r²SCAN+U+rVV10 single point, 4 runs (20 atoms, light settings): from 45 s (2×2×2 k-mesh, spin-polarised) to 2.3 min (16 k-points, spin-polarised) on 4 vCPUs, summing to 6.0 min.", "r²SCAN+U+rVV10 search for the lowest filling of the orbitals, 2 runs (20 atoms, 4 k-points, spin-polarised, light settings): 37 s to 6.1 min each on 4 vCPUs.", "r²SCAN+U+rVV10 relaxation, 5 runs (spin-polarised): from 52 s (20 atoms, 4×4×4 k-mesh, 2 steps) to 19 min (40 atoms, 32 k-points, 2 steps) on 16 vCPUs, summing to 27 min.", "r²SCAN+U+rVV10 single point with band energies, 3 runs (20 atoms, spin-polarised): from 26 s (3×3×3 k-mesh, bands at 10 k-points) to 86 s (4×4×4 k-mesh, bands at 24 k-points) on 16 vCPUs, summing to 3.0 min.", "r²SCAN+U+rVV10+SOC single point with band energies (20 atoms, 3×3×3 k-mesh, bands at 10 k-points): 8.4 min on 16 vCPUs (Intel Xeon).", "Together these used 13 vCPU-hours."]}}